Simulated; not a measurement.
{"formula": "SrCaGa2Si2", "space_group": "P6_3/mmc", "property": "relaxed structure and formation energy", "method": {"name": "r²SCAN", "program": "dft", "known_error": "On alloys and other crystals with few anions or none in our tests, it missed measured formation enthalpies by 0.05 eV per atom and volumes by 1.5% on average. Its competing phases and elements may have used any of our builds. Put on one zero, their energies agreed within 0.13 meV per atom in nine of ten, but about one magnetic run in fifty ended in another state."}, "notes": ["A learned potential took the relaxation's first steps, and DFT finished it. No distortion of lower symmetry was looked for, except any that an order of spins or orbitals brings, so the crystal may be unstable against one.", "The hull is built from a list of measured and predicted phases of these elements, in the same method. Most of those were relaxed by a learned potential and then loosely by DFT, which in a few left the potential's cell as it was.", "The states at the Fermi level are averaged over about 0.1 eV.", "The formation energy is relative to fcc Sr (ferromagnetic in r²SCAN, unlike the real metal; the moments lower that metal by about 8 meV per Sr atom), fcc Ca, α-Ga and diamond Si.", "Our list of phases has no other structure of this formula, so none was compared."], "values": {"formation_energy_eV_per_atom": -0.538, "energy_above_hull_meV_per_atom": 7, "cohesive_energy_eV_per_atom": 3.69, "band_gap_eV": 0.0, "states_at_fermi_level_per_eV_per_atom": 0.34, "unenhanced_sommerfeld_coefficient_mJ_per_K2_per_mol_of_atoms": 0.8, "density_g_per_cm3": 3.94, "volume_Å3_per_atom": 22.71, "magnetic_order": "none", "dimensions_of_bonding": 3, "is_polar": false, "nearest_neighbours_Å": {"Ga–Si": 2.4, "Ca–Si": 3.17, "Sr–Ga": 3.29}, "neighbours": {"Sr": "6 Ga at 3.29 Å and 6 Si at 3.46 Å", "Ca": "6 Si at 3.17 Å and 6 Ga at 3.34 Å", "Ga": "3 Si at 2.40 Å, 3 Sr at 3.29 Å and 3 Ca at 3.34 Å", "Si": "3 Ga at 2.40 Å, 3 Ca at 3.17 Å and 3 Sr at 3.46 Å"}, "lowest_mixture_of_other_formulas": [{"formula": "Sr2Ga3Si", "space_group": "Fmmm", "share_of_atoms": 0.5, "formation_energy_eV_per_atom": -0.607, "structure_is_from": "OQMD"}, {"formula": "CaSi2", "space_group": "R-3m", "share_of_atoms": 0.25, "formation_energy_eV_per_atom": -0.431, "structure_is_from": "the Materials Project"}, {"formula": "CaGaSi", "space_group": "P6_3/mmc", "share_of_atoms": 0.25, "formation_energy_eV_per_atom": -0.535, "structure_is_by_analogy": true}], "energy_above_that_mixture_meV_per_atom": 7}, "structure": {"cell": {"a": 4.138, "c": 18.377}, "sites": [["Sr", "2b", 0, 0, 0.25], ["Ca", "2a", 0, 0, 0], ["Ga", "4f", "1/3", "2/3", 0.1272], ["Si", "4f", "1/3", "2/3", 0.6136]], "relaxed_in": "r²SCAN", "before_relaxation": {"source": "a calculated one from the Open Quantum Materials Database", "space_group": "P6_3/mmc", "cell": {"a": 4.168, "c": 18.334}, "sites": [["Sr", "2b", 0, 0, 0.25], ["Ca", "2a", 0, 0, 0], ["Ga", "4f", "1/3", "2/3", 0.1287], ["Si", "4f", "1/3", "2/3", 0.6122]]}}, "notes_on_the_results": {"notes": ["No moments survive from a start with parallel spins."]}, "run_times": {"relaxation_and_ground_state": ["The learned potential PET-MAD, first guess at the structure, which DFT may not use (12 atoms): 13 s on 4 vCPUs (AMD EPYC).", "r²SCAN single point, 4 runs (12 atoms): from 10 s (162 k-points, light settings) to 19 s (162 k-points, spin-polarised, light settings) on 4 vCPUs (AMD EPYC), summing to 62 s.", "r²SCAN relaxation (12 atoms, 162 k-points, 10 steps): 16 s on 16 vCPUs (AMD EPYC).", "r²SCAN single point with band energies (12 atoms, 300 k-points, bands at 96 k-points): 11 s on 16 vCPUs (AMD EPYC).", "Together these used 12 vCPU-minutes."]}}